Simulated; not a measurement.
{"material": "amorphous Al₁O₀.₃₃N₀.₇₈ on 4H-SiC", "family": "amorphous insulators on GaN and silicon carbide", "design": {"channel": "4H-SiC", "host": "Al", "guest": null, "share": 0.4, "nitrogen": 0.7}, "what": "one cell of amorphous Al₁O₀.₃₃N₀.₇₈", "formula": "Al64N50O21", "method": "Quenched from the melt with the learned potential PET-MAD, which also gave the vibrations, and relaxed with its cell in r²SCAN (our DFT code). The gap with vibrations is from one snapshot, so its difference from the gap at rest is noisy. A gap is at Γ. It passes over one filled level for every 20 anions, and up to as many empty ones that are spread over fewer than ten atoms. Our DFT code is version 0.2.0, and VASP is version 6.6.1, in our patched build r10. PET-MAD gives forces in two ways, as the gradient of its energy and by a quicker direct prediction, which needn't agree with it. This cell was quenched with the gradient, and the glasses in the method's own check against measurements with the direct forces. The optical permittivity is from r²SCAN in VASP.", "check_against_measurements": {"summary": "Barriers for holes were compared with 18 photoemission values from three groups, mostly of simple oxides on GaN. A change of insulator within one group's values was 0.63 eV off, against 1.03 eV for predicting no change, but among the metal oxides alone it was hardly better than predicting no change. Barriers for electrons failed the same check (1.6 eV off, no better than no change), and oxynitrides, the interface's own dipole and the other properties are unchecked.", "properties": {"barrier for holes": {"bar": "missed, with an error in a change of 0.63 eV, where 0.5 was allowed and predicting no change gives 1.03", "least_change_taken_as_resolved": "0.65 eV"}}, "failed": {"barrier for electrons": "an error in a change of 1.63 eV, against a bar of 0.50 and 1.60 for predicting no change"}}, "known_limit": "Against 12 measured cases on GaN and SiC, ten of this method's conduction edges were within about 0.8 eV, as often high as low. MgO's was about 3 eV too low, and that of an oxide of Al and Ti 1.5 eV too high. So a change in the barrier for electrons between insulators was no better than predicting none.", "caveats": ["By our own rule, a cell is partly crystallised if its cations' strongest Bragg peak is over half a perfect crystal's. Glassy ones have 0.15 to 0.4 of it, and some lie between.", "The hybrid's gaps of these glasses can miss those of real films by about 2 eV either way. Silica's is 9.9 eV against a measured 8.9 (Afanas'ev and Stesmans, 2000), and MgO's barriers on GaN are 2.3 eV for holes and 0.1 for electrons, against a measured 1.2 and 2.8 (Supardan and colleagues, 2019)."], "quench_ps": 14.1, "partly_crystallised": false, "density_g_cm3": 3.057, "optical_permittivity_zz": 3.936, "gap_ev": {"r2scan": 2.963, "hse06": 3.74, "dielectric_dependent_pbe0": 4.506, "dielectric_dependent_pbe0_with_vibrations": 4.409}, "cations": {"Al": {"anions_around": 4.062, "median_bond_angstrom": 1.879}}, "largest_force_left_ev_angstrom": 0.03, "structure_from_learned_potential": {"lattice_angstrom": [[11.45, 0.0, 0.0], [0.0, 11.45, 0.0], [0.0, 0.0, 11.45]], "sites_fractional": [["Al", 0.6824, 0.1868, 0.9759], ["N", 0.6659, 0.3469, 0.052], ["Al", 0.0111, 0.0054, 0.2264], ["Al", 0.5897, 0.8494, 0.7253], ["Al", 0.6642, 0.2723, 0.72], ["O", 0.1448, 0.4278, 0.5257], ["O", 0.6794, 0.956, 0.0464], ["N", 0.845, 0.811, 0.4958], ["O", 0.5676, 0.8328, 0.8751], ["N", 0.1309, 0.3517, 0.0204], ["Al", 0.4645, 0.7528, 0.5559], ["N", 0.3275, 0.7957, 0.649], ["Al", 0.4511, 0.162, 0.3166], ["Al", 0.8334, 0.9772, 0.0231], ["Al", 0.8569, 0.6763, 0.4139], ["N", 0.499, 0.5702, 0.2911], ["Al", 0.3663, 0.6574, 0.3509], ["Al", 0.8681, 0.2129, 0.1659], ["Al", 0.5761, 0.9246, 0.1602], ["N", 0.5439, 0.0328, 0.2707], ["Al", 0.2326, 0.0491, 0.4732], ["Al", 0.0519, 0.3903, 0.1615], ["O", 0.3054, 0.0262, 0.8446], ["N", 0.1902, 0.6484, 0.3512], ["Al", 0.502, 0.6953, 0.9284], ["Al", 0.0311, 0.5371, 0.9602], ["N", 0.4142, 0.3837, 0.9453], ["Al", 0.4328, 0.2547, 0.0551], ["Al", 0.1431, 0.9996, 0.876], ["N", 0.8166, 0.769, 0.9756], ["Al", 0.8288, 0.7797, 0.1627], ["N", 0.937, 0.9056, 0.1269], ["N", 0.0275, 0.1633, 0.1873], ["N", 0.3212, 0.0772, 0.6035], ["N", 0.54, 0.8595, 0.4742], ["Al", 0.041, 0.1989, 0.3458], ["N", 0.5721, 0.4658, 0.5504], ["Al", 0.9917, 0.6069, 0.7265], ["N", 0.5181, 0.1419, 0.9696], ["N", 0.6833, 0.8169, 0.2418], ["N", 0.118, 0.8563, 0.9347], ["Al", 0.0889, 0.3035, 0.86], ["O", 0.7015, 0.6585, 0.4166], ["O", 0.3893, 0.6288, 0.4981], ["N", 0.7418, 0.2649, 0.5843], ["N", 0.5439, 0.1867, 0.4521], ["N", 0.0918, 0.1387, 0.9284], ["N", 0.8181, 0.6306, 0.7241], ["Al", 0.6513, 0.5612, 0.7142], ["Al", 0.1862, 0.7667, 0.5822], ["Al", 0.6647, 0.8144, 0.9875], ["N", 0.8978, 0.983, 0.8714], ["N", 0.4026, 0.9384, 0.0989], ["Al", 0.6844, 0.8328, 0.4078], ["Al", 0.7879, 0.6267, 0.8982], ["Al", 0.182, 0.6053, 0.191], ["O", 0.9211, 0.727, 0.2781], ["Al", 0.6573, 0.1003, 0.3563], ["Al", 0.3774, 0.7883, 0.1337], ["Al", 0.792, 0.4534, 0.0824], ["N", 0.5135, 0.9929, 0.7051], ["Al", 0.6161, 0.5321, 0.4065], ["N", 0.6229, 0.5926, 0.8959], ["Al", 0.4141, 0.4817, 0.5466], ["N", 0.3601, 0.8084, 0.303], ["N", 0.6966, 0.4079, 0.7916], ["O", 0.1582, 0.1879, 0.4504], ["Al", 0.1452, 0.1942, 0.0664], ["Al", 0.0862, 0.563, 0.4609], ["O", 0.7335, 0.1901, 0.2521], ["N", 0.7045, 0.14, 0.8121], ["N", 0.9347, 0.5331, 0.3944], ["Al", 0.3866, 0.0467, 0.9878], ["Al", 0.9186, 0.5779, 0.2289], ["N", 0.0439, 0.5506, 0.1344], ["Al", 0.9323, 0.1363, 0.9107], ["Al", 0.1741, 0.4447, 0.6812], ["N", 0.8269, 0.1428, 0.0328], ["N", 0.1544, 0.935, 0.2233], ["O", 0.1203, 0.3455, 0.2973], ["O", 0.7375, 0.8846, 0.7067], ["N", 0.4748, 0.2933, 0.214], ["N", 0.8905, 0.372, 0.1935], ["Al", 0.2367, 0.1418, 0.7213], ["Al", 0.8352, 0.7772, 0.6517], ["N", 0.9048, 0.0496, 0.6055], ["Al", 0.9603, 0.8258, 0.8784], ["N", 0.7656, 0.5918, 0.1655], ["Al", 0.2713, 0.4464, 0.0085], ["Al", 0.545, 0.11, 0.8119], ["N", 0.3569, 0.6982, 0.8798], ["Al", 0.3599, 0.9472, 0.7005], ["Al", 0.2935, 0.0191, 0.1945], ["Al", 0.4503, 0.9309, 0.3641], ["O", 0.7383, 0.9924, 0.4162], ["Al", 0.8543, 0.3939, 0.3579], ["N", 0.0336, 0.4546, 0.7743], ["N", 0.2985, 0.1497, 0.0876], ["Al", 0.41, 0.4355, 0.261], ["Al", 0.3795, 0.3502, 0.7811], ["O", 0.9317, 0.2643, 0.8253], ["Al", 0.8722, 0.1974, 0.5532], ["Al", 0.8015, 0.0218, 0.7467], ["Al", 0.631, 0.324, 0.4895], ["O", 0.2943, 0.4876, 0.1638], ["N", 0.3391, 0.4909, 0.6919], ["N", 0.2203, 0.2941, 0.7576], ["Al", 0.6398, 0.3177, 0.2162], ["Al", 0.5953, 0.4361, 0.9274], ["N", 0.5431, 0.692, 0.682], ["Al", 0.4772, 0.1286, 0.5945], ["O", 0.9712, 0.0446, 0.3702], ["Al", 0.6209, 0.6651, 0.2017], ["N", 0.1437, 0.902, 0.4971], ["O", 0.9744, 0.8312, 0.7102], ["O", 0.3498, 0.4003, 0.4109], ["O", 0.926, 0.2681, 0.4265], ["N", 0.6908, 0.3964, 0.3521], ["Al", 0.3798, 0.6531, 0.7333], ["N", 0.5336, 0.7387, 0.0838], ["O", 0.0114, 0.6714, 0.8696], ["N", 0.0943, 0.6401, 0.6041], ["Al", 0.1959, 0.8243, 0.3379], ["O", 0.1876, 0.5569, 0.9407], ["O", 0.1268, 0.028, 0.7223], ["Al", 0.0345, 0.9522, 0.6287], ["Al", 0.2159, 0.713, 0.942], ["Al", 0.103, 0.8486, 0.0958], ["N", 0.225, 0.7319, 0.1047], ["N", 0.3328, 0.0543, 0.3496], ["Al", 0.2078, 0.3365, 0.4226], ["Al", 0.8768, 0.9659, 0.4644], ["N", 0.4938, 0.2412, 0.7182], ["N", 0.8719, 0.4942, 0.9497], ["Al", 0.8652, 0.4064, 0.8149]]}, "structure_after_r2scan": {"lattice_angstrom": [[11.197, 0.02, 0.222], [0.02, 11.544, 0.19], [0.222, 0.19, 11.619]], "sites_fractional": [["Al", 0.6829, 0.1884, 0.973], ["N", 0.666, 0.3463, 0.0527], ["Al", 0.0077, 0.0033, 0.2268], ["Al", 0.5919, 0.8495, 0.7268], ["Al", 0.6664, 0.278, 0.7164], ["O", 0.1378, 0.4261, 0.5288], ["O", 0.6775, 0.959, 0.0417], ["N", 0.8459, 0.8041, 0.4967], ["O", 0.5754, 0.8277, 0.8746], ["N", 0.1317, 0.3525, 0.0196], ["Al", 0.4665, 0.7513, 0.5576], ["N", 0.3261, 0.7954, 0.6528], ["Al", 0.4486, 0.1607, 0.3191], ["Al", 0.8354, 0.9808, 0.0241], ["Al", 0.8543, 0.6723, 0.4151], ["N", 0.4959, 0.5693, 0.2886], ["Al", 0.3655, 0.6579, 0.3522], ["Al", 0.8685, 0.2129, 0.1627], ["Al", 0.5746, 0.9334, 0.1607], ["N", 0.5445, 0.035, 0.2706], ["Al", 0.2328, 0.0504, 0.4776], ["Al", 0.0552, 0.3927, 0.1616], ["O", 0.3044, 0.0283, 0.8464], ["N", 0.1888, 0.6472, 0.3485], ["Al", 0.5043, 0.693, 0.931], ["Al", 0.0342, 0.5367, 0.9606], ["N", 0.4167, 0.383, 0.9426], ["Al", 0.4312, 0.2536, 0.0567], ["Al", 0.1354, 0.0011, 0.8783], ["N", 0.8185, 0.7705, 0.98], ["Al", 0.8264, 0.7793, 0.1613], ["N", 0.9345, 0.9077, 0.1282], ["N", 0.0267, 0.16, 0.1865], ["N", 0.3222, 0.0761, 0.6042], ["N", 0.5367, 0.8623, 0.4731], ["Al", 0.0439, 0.193, 0.3414], ["N", 0.5627, 0.4556, 0.5374], ["Al", 0.9962, 0.6096, 0.731], ["N", 0.5181, 0.1454, 0.9664], ["N", 0.6754, 0.8161, 0.2375], ["N", 0.118, 0.8558, 0.9379], ["Al", 0.0917, 0.3058, 0.8624], ["O", 0.6961, 0.6571, 0.4156], ["O", 0.3887, 0.6334, 0.4982], ["N", 0.7392, 0.2658, 0.5783], ["N", 0.5436, 0.181, 0.4501], ["N", 0.0918, 0.1418, 0.929], ["N", 0.8229, 0.6358, 0.7333], ["Al", 0.6607, 0.5723, 0.7334], ["Al", 0.1833, 0.769, 0.5879], ["Al", 0.6622, 0.8177, 0.9917], ["N", 0.9025, 0.9855, 0.8712], ["N", 0.408, 0.9423, 0.1005], ["Al", 0.6817, 0.8294, 0.4022], ["Al", 0.793, 0.63, 0.9075], ["Al", 0.1836, 0.6061, 0.1905], ["O", 0.9164, 0.725, 0.2762], ["Al", 0.6576, 0.0951, 0.3561], ["Al", 0.379, 0.7917, 0.1347], ["Al", 0.7912, 0.4543, 0.0865], ["N", 0.517, 0.994, 0.7081], ["Al", 0.6136, 0.5279, 0.401], ["N", 0.626, 0.5898, 0.9002], ["Al", 0.4078, 0.484, 0.5437], ["N", 0.3617, 0.8089, 0.3017], ["N", 0.6979, 0.41, 0.7899], ["O", 0.1544, 0.1874, 0.4527], ["Al", 0.1418, 0.1937, 0.0644], ["Al", 0.0834, 0.5633, 0.4616], ["O", 0.7336, 0.1885, 0.2521], ["N", 0.7104, 0.1434, 0.8104], ["N", 0.9314, 0.5288, 0.3928], ["Al", 0.3848, 0.0493, 0.9876], ["Al", 0.9161, 0.5785, 0.2296], ["N", 0.045, 0.5522, 0.134], ["Al", 0.9306, 0.1397, 0.9054], ["Al", 0.1743, 0.4432, 0.6804], ["N", 0.8276, 0.1443, 0.0321], ["N", 0.1531, 0.9312, 0.2217], ["O", 0.1222, 0.34, 0.2942], ["O", 0.7435, 0.8855, 0.7081], ["N", 0.4686, 0.2919, 0.2142], ["N", 0.8911, 0.37, 0.1912], ["Al", 0.2396, 0.142, 0.7244], ["Al", 0.8414, 0.7779, 0.6529], ["N", 0.903, 0.0471, 0.6025], ["Al", 0.9618, 0.8254, 0.8801], ["N", 0.7643, 0.5922, 0.1648], ["Al", 0.2742, 0.4482, 0.0084], ["Al", 0.5477, 0.1112, 0.8106], ["N", 0.3612, 0.7006, 0.8775], ["Al", 0.3601, 0.9458, 0.702], ["Al", 0.2928, 0.02, 0.1959], ["Al", 0.4474, 0.93, 0.3633], ["O", 0.7425, 0.9847, 0.4086], ["Al", 0.8528, 0.389, 0.3541], ["N", 0.0382, 0.4595, 0.7801], ["N", 0.2963, 0.1489, 0.0876], ["Al", 0.4061, 0.4355, 0.2611], ["Al", 0.3818, 0.3502, 0.7794], ["O", 0.9343, 0.2701, 0.8254], ["Al", 0.8691, 0.1928, 0.5461], ["Al", 0.8043, 0.0215, 0.7479], ["Al", 0.6254, 0.3197, 0.4837], ["O", 0.2953, 0.4873, 0.1599], ["N", 0.3377, 0.4934, 0.6928], ["N", 0.2227, 0.2936, 0.7551], ["Al", 0.637, 0.314, 0.2158], ["Al", 0.5949, 0.4334, 0.9293], ["N", 0.5486, 0.692, 0.6821], ["Al", 0.4812, 0.1267, 0.5963], ["O", 0.9756, 0.0399, 0.3709], ["Al", 0.6154, 0.6645, 0.1991], ["N", 0.1439, 0.9039, 0.502], ["O", 0.9806, 0.8328, 0.711], ["O", 0.3419, 0.4039, 0.4099], ["O", 0.9244, 0.2623, 0.4183], ["N", 0.6874, 0.3934, 0.3444], ["Al", 0.3811, 0.6512, 0.7361], ["N", 0.5315, 0.7353, 0.0805], ["O", 0.0146, 0.6731, 0.8699], ["N", 0.0917, 0.6402, 0.5997], ["Al", 0.1947, 0.8242, 0.3386], ["O", 0.1919, 0.5601, 0.9435], ["O", 0.124, 0.032, 0.7261], ["Al", 0.0384, 0.9574, 0.6312], ["Al", 0.2185, 0.7148, 0.9452], ["Al", 0.103, 0.8484, 0.0978], ["N", 0.228, 0.7339, 0.1041], ["N", 0.3276, 0.0521, 0.3481], ["Al", 0.199, 0.3366, 0.4238], ["Al", 0.8788, 0.9594, 0.4671], ["N", 0.4948, 0.2393, 0.7165], ["N", 0.8728, 0.4943, 0.9526], ["Al", 0.8681, 0.411, 0.8195]]}, "run_times": ["r²SCAN and HSE06 on the channel's crystal in our DFT code (8 atoms): 8 s on 16 vCPUs (Intel Xeon).", "melt and quench of the insulator on the channel with PET-MAD, 10 runs (310 atoms): 708 to 1,739 s each on 16 vCPUs (AMD EPYC, Intel Xeon).", "r²SCAN relaxation of the stack in our DFT code, 10 runs (406 atoms): 131 to 366 s each on 16 vCPUs (AMD EPYC, Intel Xeon).", "melt, quench and vibrations of the glass with PET-MAD, on its energy's gradient, 6 runs (135 atoms): 4,483 to 4,625 s each on 4 vCPUs (AMD EPYC).", "r²SCAN relaxation of the glass in our DFT code, 6 runs (135 atoms): 66 to 176 s each on 16 vCPUs (AMD EPYC).", "levels of the glass in our DFT code, once with HSE06 and twice with dielectric-dependent PBE0, 6 runs (135 atoms): 134 to 224 s each on 16 vCPUs (AMD EPYC, Intel Xeon)."]}